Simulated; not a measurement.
{"formula": "Pd12PtZn3", "space_group": "P4/mmm", "property": "relaxed structure and formation energy", "method": {"name": "r²SCAN", "program": "dft", "known_error": "On alloys and other crystals with few anions or none in our tests, it missed measured formation enthalpies by 0.05 eV per atom and volumes by 1.5% on average. Its competing phases and elements may have used any of our builds. Put on one zero, their energies agreed within 0.13 meV per atom in nine of ten, but about one magnetic run in fifty ended in another state."}, "notes": ["A learned potential took the relaxation's first steps, and DFT finished it. No distortion of lower symmetry was looked for, except any that an order of spins or orbitals brings, so the crystal may be unstable against one.", "The values with spin–orbit coupling rest on a further run, with no atom moved. All the others leave it out.", "The hull is built from a list of measured and predicted phases of these elements, in the same method. Most of those were relaxed by a learned potential and then loosely by DFT, which in a few left the potential's cell as it was.", "In our tests the cohesive energies of 22 transition metals missed by 0.4 eV per atom on average, and a compound carries its elements' errors in proportion.", "The states at the Fermi level are averaged over about 0.1 eV.", "A label such as Pd1 counts that element's sites, in the structure's order.", "The formation energy is relative to fcc Pd (ferromagnetic in r²SCAN, unlike the real metal; the moments lower that metal by about 10 meV per Pd atom), fcc Pt and hcp Zn.", "Our list of phases has no other structure of this formula, so none was compared."], "values": {"formation_energy_eV_per_atom": -0.251, "energy_above_hull_meV_per_atom": 31, "cohesive_energy_eV_per_atom": 3.96, "band_gap_eV": 0.0, "states_at_fermi_level_per_eV_per_atom": 1.24, "unenhanced_sommerfeld_coefficient_mJ_per_K2_per_mol_of_atoms": 2.93, "density_g_per_cm3": 11.84, "volume_Å3_per_atom": 14.62, "magnetic_order": "none", "formation_energy_with_spin_orbit_eV_per_atom": -0.251, "band_gap_with_spin_orbit_eV": 0.0, "states_at_fermi_level_with_spin_orbit_per_eV_per_atom": 1.2, "dimensions_of_bonding": 3, "is_polar": false, "nearest_neighbours_Å": {"Pd–Pd": 2.73, "Pd–Zn": 2.73, "Pd–Pt": 2.74}, "neighbours": {"Pd1": "4 Pt at 2.74 Å and 8 Pd at 2.79 Å [cuboctahedron]", "Pd2, Pd3 and Pd5": "4 Zn at 2.74 Å and 8 Pd at 2.73 to 2.74 Å [cuboctahedron]", "Pd4": "8 Pd (2 at 2.73, 4 at 2.74 and 2 at 2.79 Å), 2 Zn at 2.73 Å and 2 Pt at 2.79 Å [cuboctahedron]", "Pt": "12 Pd (4 at 2.74 and 8 at 2.79 Å) [cuboctahedron]", "Zn1 and Zn2": "12 Pd at 2.73 to 2.74 Å [cuboctahedron]"}, "shortest_distances_of_other_pairs_Å": {"Pt–Pt": 3.87, "Zn–Zn": 3.87, "Pt–Zn": 3.94}, "lowest_mixture_of_other_formulas": [{"formula": "Pd6PtZn", "space_group": "Fm-3m", "share_of_atoms": 0.5, "formation_energy_eV_per_atom": -0.2, "structure_is_by_analogy": true}, {"formula": "Pd2Zn", "space_group": "Pnma", "share_of_atoms": 0.312, "formation_energy_eV_per_atom": -0.48, "structure_is_from": "the Materials Project"}, {"formula": "Pd8Zn", "space_group": "I4/mmm", "share_of_atoms": 0.188, "formation_energy_eV_per_atom": -0.166, "structure_is_from": "OQMD"}], "energy_above_that_mixture_meV_per_atom": 31}, "structure": {"cell": {"a": 3.87, "c": 15.625}, "sites": [["Pd", "1a", 0, 0, 0], ["Pd", "1b", 0, 0, 0.5], ["Pd", "2g", 0, 0, 0.2518], ["Pd", "4i", 0, 0.5, 0.1287], ["Pd", "4i", 0, 0.5, 0.3758], ["Pt", "1c", 0.5, 0.5, 0], ["Zn", "1d", 0.5, 0.5, 0.5], ["Zn", "2h", 0.5, 0.5, 0.252]], "relaxed_in": "r²SCAN", "before_relaxation": {"source": "a calculated one from the Alexandria database", "space_group": "P4/mmm", "cell": {"a": 3.914, "c": 15.759}, "sites": [["Pd", "1a", 0, 0, 0], ["Pd", "1b", 0, 0, 0.5], ["Pd", "2g", 0, 0, 0.2514], ["Pd", "4i", 0, 0.5, 0.1281], ["Pd", "4i", 0, 0.5, 0.3757], ["Pt", "1c", 0.5, 0.5, 0], ["Zn", "1d", 0.5, 0.5, 0.5], ["Zn", "2h", 0.5, 0.5, 0.2522]]}}, "notes_on_the_results": {"notes": ["Weak moments appear on a coarse mesh of k-points, but not on the finest."]}, "run_times": {"relaxation_and_ground_state": ["The learned potential PET-MAD, first guess at the structure, which DFT may not use (16 atoms): 10 s on 4 vCPUs (AMD EPYC).", "r²SCAN single point, 5 runs (16 atoms): from 26 s (36 k-points, spin-polarised) to 97 s (200 k-points, spin-polarised, light settings) on 4 vCPUs (Intel Xeon), summing to 5.0 min.", "r²SCAN single point, 25 runs (spin-polarised): from 8 s (16 atoms, 243 k-points, light settings) to 2.4 min (32 atoms, 100 k-points, light settings) on 16 vCPUs, summing to 18 min.", "r²SCAN relaxation, 2 runs (16 atoms): 25 s (196 k-points, spin-polarised, 5 steps) and 36 s (864 k-points, 4 steps) on 16 vCPUs.", "r²SCAN single point with band energies (16 atoms, 196 k-points, bands at 111 k-points): 9 s on 16 vCPUs (AMD EPYC).", "r²SCAN single point with density of states (16 atoms, 98 k-points, 784-point k-mesh for the density of states): 7 s on 16 vCPUs (AMD EPYC).", "r²SCAN+SOC single point with density of states (16 atoms, 98 k-points, 784-point k-mesh for the density of states): 35 s on 16 vCPUs (AMD EPYC).", "Together these used 5.5 vCPU-hours."]}}